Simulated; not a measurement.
{"formula": "Sc6Rh5Si", "space_group": "Cmmm", "property": "electric field gradients and quadrupole couplings", "method": {"name": "r²SCAN", "program": "dft", "known_error": "In our tests on 74 crystals, 83 quadrupole couplings of various elements lay typically 10% from the measured ones, and within 25% four times in five, though small ones can be far off."}, "notes": ["The gradients are for atoms at rest. Vzz is the tensor's principal value of largest size. A coupling is the size of eQVzz/h, for the isotope's tabulated quadrupole moment Q (Stone, IAEA, INDC(NDS)-0833, 2021). A site's number counts its element's sites in the structure's order."], "caution": "Some of these results are doubtful; see the notes after them.", "structure": {"cell": {"a": 4.536, "b": 13.67, "c": 6.5}, "sites": [["Sc", "4k", 0, 0, 0.2453], ["Sc", "8n", 0, 0.3318, 0.2486], ["Rh", "2b", 0.5, 0, 0], ["Rh", "4i", 0, 0.167, 0], ["Rh", "4j", 0, 0.1654, 0.5], ["Si", "2c", 0.5, 0, 0.5]], "relaxed_in": "r²SCAN", "starting_structure": "a calculated one from the Alexandria database"}, "values": {"sites": {"Sc1": {"Vzz_1e21_V_per_m2": 1.17, "asymmetry": 0.04, "Vzz_axis": "along a", "isotope": "45Sc", "quadrupole_coupling_size_MHz": 6.21, "highest_NQR_line_MHz": 1.33}, "Sc2": {"Vzz_1e21_V_per_m2": 0.82, "asymmetry": 0.37, "Vzz_axis": "along its bonds to Rh and Si", "isotope": "45Sc", "quadrupole_coupling_size_MHz": 4.38, "highest_NQR_line_MHz": 0.927}, "Rh1": {"Vzz_1e21_V_per_m2": -1.12, "asymmetry": 0.2}, "Rh2": {"Vzz_1e21_V_per_m2": null}, "Rh3": {"Vzz_1e21_V_per_m2": 0.86, "asymmetry": 0.88}, "Si": {"Vzz_1e21_V_per_m2": null}}}, "ground_state": {"method": "r²SCAN", "program": "dft", "energy_above_hull_meV_per_atom": 82, "magnetic_order": "none"}, "notes_on_the_results": {"notes": ["In 10²¹ V/m², Vzz comes out as +0.49 (asymmetry 0.77) at Rh2 and −0.09 (asymmetry 0.44) at Si. That isn't given as a value, since it changes much with the k-points.", "At Rh1 and Rh3, a coarser mesh of k-points may change the gradient by up to a quarter, or by 0.04 × 10²¹ V/m² where it is small.", "Where the asymmetry is near 1, Vzz's sign and axis say little."]}, "run_times": {"this_property": ["r²SCAN single point with electric field gradients (12 atoms, 900 k-points): 18 s on 16 vCPUs (AMD EPYC).", "r²SCAN single point with electric field gradients (12 atoms, 432 k-points): 42 s on 4 vCPUs (Intel Xeon).", "Together these used 7.6 vCPU-minutes."]}}